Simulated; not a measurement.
{"formula": "CaMoO4", "space_group": "I4_1/a", "property": "surface energy and band edges", "of": {"face": "(1 0 1)", "termination": "O, with O at 1.24 Å, Mo at 1.55 Å and O at 2.30 Å beneath it as cut"}, "method": {"name": "r²SCAN on a slab, with HSE06 for the band edges that are marked so", "program": "dft", "known_error": "In our tests on ten faces, ionisation energies were on average 0.4 eV off in HSE06 and 0.8 in r²SCAN, and up to 1.1 and 1.7 too low (MgO), and seven faces' affinities 0.3 and 0.4 eV off on average, and up to 0.9 and 1.2; the surface energy is untested."}, "notes": ["The band edges are the crystal's own, and leave out the face's states in the gap.", "The cut isn't flat, but goes round some atoms.", "The cut breaks 18.3 Ca–O (2.44 to 2.46 Å) bonds per nm², for the two new faces together.", "The slab is bare and stoichiometric. A learned potential (PET-OMat) chose its cut and starting positions, from which r²SCAN relaxed it, with its middle held. A reconstruction may have been missed.", "The remaining notes are on the crystal's structure and ground state.", "In a wide-gap oxide of Ti, V, Nb, Ta, Mo or W, the gap in r²SCAN is typically 0 to 15% below the measured edge of absorption, by our tests."], "caution": "The crystal's structure or ground state is in some doubt; see the notes after the results.", "structure": {"origin_choice": 2, "cell": {"a": 5.226, "c": 11.383}, "sites": [["Ca", "4a", 0, 0.25, 0.125], ["Mo", "4b", 0, 0.25, 0.625], ["O", "16f", 0.1506, 0.0075, 0.7097]], "relaxed_in": "r²SCAN", "starting_structure": "a measured one from the Crystallography Open Database", "slab": {"atoms": 60, "thickness_A": 23.7, "surface_cell": {"a": 5.23, "b": 6.79, "gamma": 112.6}}}, "values": {"surface_energy_J_per_m2": 0.8, "ionisation_energy_eV": 9.33, "electron_affinity_eV": 5.53, "ionisation_energy_hse06_eV": 10.13, "electron_affinity_hse06_eV": 5.24, "gap_at_face_eV": 3.21, "filled_surface_states_above_valence_top_eV": 0.59, "tensile_surface_stress_averaged_over_directions_N_per_m": 1.0, "outer_atoms_move_out_from_slab_middle_A": {"O": -0.09}}, "ground_state": {"method": "r²SCAN", "program": "dft", "energy_above_hull_meV_per_atom": 0, "magnetic_order": "none"}, "notes_on_the_results": {"notes": ["Another cut of this face gives 0.68 J/m².", "The remaining notes are on the crystal's structure and ground state.", "Learned potentials relaxed some other structures of this formula and put them higher, and DFT didn't calculate them, so one may still be lower."]}, "run_times": {"this_property": ["The learned potential PET-OMat, first guess at the structure, which DFT may not use (12 atoms): 11 s on 4 vCPUs (Intel Xeon).", "The learned potential PET-OMat, screening and relaxations of candidate slabs, 3 runs (at most 128 atoms): from 94 s (1 face) to 7.5 min (12 faces) on 16 vCPUs (Intel Xeon), summing to 11 min.", "r²SCAN relaxation in a fixed cell, 8 runs (cell with vacuum): from 40 s (24 atoms, 16 k-points, 4 steps) to 3.5 min (72 atoms, 9 k-points, 4 steps) on 16 vCPUs, summing to 14 min.", "r²SCAN single point, 7 runs: from 6 s (12 atoms, 72 k-points) to 27 s (24 atoms, 16 k-points, cell with vacuum) on 4 vCPUs, summing to 1.7 min.", "r²SCAN single point, 8 runs (cell with vacuum): from 13 s (36 atoms, 12 k-points) to 57 s (72 atoms, 9 k-points) on 16 vCPUs (AMD EPYC), summing to 4.5 min.", "r²SCAN single point with band energies, 4 runs (cell with vacuum): from 19 s (36 atoms, 16 k-points, bands at 38 k-points) to 2.7 min (72 atoms, 9 k-points, bands at 20 k-points) on 16 vCPUs (AMD EPYC), summing to 6.4 min.", "r²SCAN single point with band energies, 2 runs (12 atoms, bands at 1 k-point): 4 s (32 k-points) and 5 s (4×4×4 k-mesh) on 4 vCPUs.", "HSE06 single point, 5 runs: from 10 s (12 atoms, 32 k-points) to 13 min (48 atoms, 4 k-points, cell with vacuum) on 16 vCPUs, summing to 23 min.", "Together these used 16 vCPU-hours.", "These runs were for 4 cuts of its faces together."]}}